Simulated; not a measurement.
{"formula": "HoV6Sn6", "space_group": "P6/mmm", "property": "Bader charges", "method": {"name": "r²SCAN, with Bader's analysis of the density", "program": "our DFT code", "known_error": "In our tests on ten compounds of lanthanides with 4f in the core, our DFT code's charge on the lanthanide was 0.03 to 0.08 e higher than VASP's, and no other element's differed by more."}, "notes": ["Sites are numbered by element in the order of the structure's list, and are given only where an element's atoms differ by 0.05 e or more.", "A Bader charge is not an oxidation state: in a salt it's usually smaller, and in an alloy it also counts how the atoms share the space.", "Our own script averages the atoms' charges, and gives any maximum of the density on a bond between two like atoms of a non-metal or metalloid to those atoms.", "Electrons between the atoms, as in an electride, count as an atom's unless the density has a maximum there.", "The values leave out spin–orbit coupling.", "The remaining notes are on the crystal's structure and ground state.", "Ho is calculated as trivalent, with its 4f electrons held in the core, so their moment and levels are left out. Its PAW file is pslibrary's, regenerated with an added f projector that was set by agreement with VASP.", "r²SCAN puts grey tin, the reference for Sn, about 0.1 eV per atom too far below white tin, the metal (against the real difference in Mehl et al., arXiv:2010.07168). So a metal's formation energy can be about 0.1 eV too high for each Sn atom, as our fit to measured intermetallics also finds, with a wide scatter. That changes its energy above the hull only where elemental Sn is a competing phase.", "The ground state's values with spin–orbit coupling are our DFT code's without it, plus the changes that VASP finds in r²SCAN, since our DFT code can't add it with our PAW files that hold 4f electrons in the core."], "values": {"mean_charges_e": {"Ho": 1.44, "V": 0.52, "Sn": -0.76}, "charges_of_unlike_sites_e": {"Sn1": -1.06, "Sn2": -0.48, "Sn3": -0.75}, "mean_basin_volumes_Å3": {"Ho": 16.3, "V": 13.0, "Sn": 24.1}}, "structure": {"cell": {"a": 5.469, "c": 9.212}, "sites": [["Ho", "1a", 0, 0, 0], ["V", "6i", 0.5, 0, 0.2484], ["Sn", "2c", "1/3", "2/3", 0], ["Sn", "2d", "1/3", "2/3", 0.5], ["Sn", "2e", 0, 0, 0.3286]], "relaxed_in": "r²SCAN", "starting_structure": "a calculated one from the Open Quantum Materials Database"}, "ground_state": {"method": "r²SCAN", "program": "our DFT code", "energy_above_hull_meV_per_atom": 2, "magnetic_order_without_4f_moments": "none"}, "run_times": {"this_property": ["Our DFT code, r²SCAN single point with Bader charges (13 atoms, 486 k-points): 40 s on 4 vCPUs (AMD EPYC)."]}}